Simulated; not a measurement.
{"formula": "CrVS3", "space_group": "P2_1/m", "property": "phonon spectrum", "method": {"name": "harmonic phonons by finite displacements in r²SCAN", "program": "The DFT code for the forces and phonopy 4.13 for the interpolation, with our own scripts for the force constants and sums", "known_error": "In our tests of r²SCAN on magnetic insulators, mostly with a U, the highest optical frequency at Γ, without any longitudinal shift, was typically 1% from the measured one and at worst 35% (17 crystals), and the entropy, which lacks the spins' part, up to 22% too low (4)."}, "notes": ["The force constants are from frozen waves at 8 distinct wavevectors, on a superlattice that is at least 6 Å across.", "The LO–TO splitting is from Born charges and ε∞ found by perturbation theory with PBEsol+U, on the crystal as relaxed in PBEsol+U, with a U of 2.8 eV on Cr and 2.4 eV on V, so the longitudinal modes and the highest frequency are less sure than the rest.", "The optical frequencies at Γ are without the shift of the longitudinal modes.", "On a superlattice under 10 Å across the displacements may be off by 5% or more, since it has few of the long waves on which they rest.", "The sums over the modes are given whether or not the crystal survives to each temperature, and leave out anharmonicity, thermal expansion and the spins' part.", "An instability between the calculated wavevectors could be missed, as could a weak one to a uniform strain.", "The Debye temperature is that of a Debye spectrum with the same mean frequency, and can lie far from the usual one, which rests on the sound waves.", "The dispersion's lines are in the reciprocal axes of the conventional cell, and run from Γ up to the wave that doubles the primitive cell. A point with * is interpolated, which is least sure for the lowest branches, and can make a real mode imaginary. At ζ = 0 the longitudinal modes have their shift for that direction. On a superlattice under 10 Å across, a low mode with * can be off by half or more, as one was in our test of HfVGe.", "Wavevectors q are in the reciprocal axes of the conventional cell.", "The remaining notes are on the crystal's structure and ground state.", "r²SCAN can choose the wrong magnetic order, or give one to a crystal that really has none."], "caution": "The crystal's structure or ground state is in some doubt; see the notes after the results.", "values": {"has_imaginary_modes": false, "highest_frequency_cm-1": 426, "optical_frequencies_at_gamma_cm-1": [112, 117, 121, 163, 171, 173, 176, 215, 254, 255, 258, 261, 264, 278, 278, 296, 297, 304, 311, 317, 325, 326, 327, 357, 366, 393, 417], "highest_longitudinal_frequency_at_gamma_cm-1": 419, "frequencies_at_zone_boundary_cm-1": {"q = (0, 0, 1/2)": [53, 66, 78, 81, 101, 122, 147, 170, 174, 177, 218, 247, 256, 264, 265, 275, 279, 280, 296, 298, 299, 312, 315, 319, 327, 330, 356, 376, 394, 417], "q = (1/2, 0, 1/2)": [62, 64, 106, 109, 126, 137, 138, 143, 174, 176, 184, 246, 257, 266, 267, 282, 283, 291, 292, 294, 300, 310, 310, 318, 319, 330, 364, 366, 382, 426], "q = (1/2, 0, 0)": [82, 82, 104, 115, 116, 130, 143, 144, 158, 175, 183, 259, 261, 262, 266, 283, 285, 285, 296, 298, 301, 305, 313, 316, 320, 327, 357, 375, 385, 425], "q = (1/2, 1/2, 1/2)": [128, 128, 157, 157, 162, 162, 172, 172, 216, 216, 231, 231, 252, 252, 266, 266, 273, 273, 300, 300, 309, 309, 323, 323, 332, 332, 339, 339, 401, 401], "q = (1/2, 1/2, 0)": [130, 130, 159, 159, 163, 163, 176, 176, 208, 208, 240, 240, 256, 256, 259, 259, 268, 268, 303, 303, 309, 309, 323, 323, 331, 331, 340, 340, 401, 401], "q = (0, 1/2, 0)": [134, 134, 150, 150, 165, 165, 186, 186, 212, 212, 223, 223, 256, 256, 277, 277, 283, 283, 298, 298, 302, 302, 310, 310, 327, 327, 340, 340, 401, 401], "q = (0, 1/2, 1/2)": [136, 136, 149, 149, 169, 169, 187, 187, 203, 203, 236, 236, 253, 253, 271, 271, 284, 284, 299, 299, 303, 303, 310, 310, 326, 326, 341, 341, 401, 401]}, "dispersion_cm-1": {"(ζ, 0, 0)": {"ζ = 0": [0, 0, 0, 112, 118, 121, 163, 171, 173, 176, 215, 254, 257, 258, 261, 264, 278, 278, 296, 297, 304, 314, 317, 325, 326, 333, 357, 372, 393, 419], "ζ = 1/4*": [51, 51, 74, 110, 121, 126, 154, 155, 165, 175, 203, 257, 261, 261, 264, 270, 280, 283, 297, 297, 300, 307, 316, 323, 324, 332, 357, 375, 387, 422], "ζ = 1/2": [82, 82, 104, 115, 116, 130, 143, 144, 158, 175, 183, 259, 261, 262, 266, 283, 285, 285, 296, 298, 301, 305, 313, 316, 320, 327, 357, 375, 385, 425]}, "(0, ζ, 0)": {"ζ = 0": [0, 0, 0, 112, 117, 121, 163, 171, 173, 176, 215, 254, 255, 261, 263, 264, 278, 282, 296, 297, 304, 311, 317, 325, 327, 335, 357, 366, 393, 417], "ζ = 1/4*": [78, 98, 123, 134, 148, 154, 154, 180, 212, 213, 216, 242, 249, 256, 263, 268, 276, 276, 296, 301, 302, 308, 317, 320, 330, 334, 346, 348, 393, 409], "ζ = 1/2": [134, 134, 150, 150, 165, 165, 186, 186, 212, 212, 223, 223, 256, 256, 277, 277, 283, 283, 298, 298, 302, 302, 310, 310, 327, 327, 340, 340, 401, 401]}, "(0, 0, ζ)": {"ζ = 0": [0, 0, 0, 112, 117, 121, 163, 172, 173, 176, 215, 254, 258, 261, 262, 264, 278, 278, 296, 297, 304, 311, 317, 325, 326, 330, 357, 373, 393, 417], "ζ = 1/4*": [32, 38, 57, 96, 101, 137, 155, 167, 174, 177, 216, 250, 257, 262, 264, 271, 278, 279, 296, 297, 302, 311, 316, 322, 327, 330, 357, 374, 393, 417], "ζ = 1/2": [53, 66, 78, 81, 101, 122, 147, 170, 174, 177, 218, 247, 256, 264, 265, 275, 279, 280, 296, 298, 299, 312, 315, 319, 327, 330, 356, 376, 394, 417]}}, "density_of_states": {"bin_width_cm-1": 25, "percent_of_modes": [0, 0, 1, 2, 5, 7, 9, 5, 5, 5, 13, 11, 15, 10, 3, 3, 3, 0]}, "mean_frequency_cm-1": 251, "mean_frequency_by_element_cm-1": {"Cr": 230, "V": 219, "S": 269}, "debye_temperature_of_the_mean_frequency_K": 482, "widest_gap_cm-1": 0, "zero_point_energy_meV_per_atom": 46.7, "vibrational_free_energy_meV_per_atom": {"50 K": 47, "100 K": 45, "200 K": 34, "298 K": 14, "600 K": -88, "1000 K": -281}, "vibrational_entropy_J_per_K_mol_atoms": {"50 K": 1.1, "100 K": 5.3, "200 K": 15.5, "298 K": 23.7, "600 K": 39.9, "1000 K": 52.4}, "isochoric_heat_capacity_J_per_K_mol_atoms": {"50 K": 2.8, "100 K": 10.1, "200 K": 18.9, "298 K": 21.9, "600 K": 24.1, "1000 K": 24.6}, "isochoric_specific_heat_at_298_K_J_per_g_K": 0.549, "mean_on_site_force_constant_N_per_m": {"Cr": 183, "V": 172, "S": 149}, "rms_displacement_along_one_axis_at_298_K_Å": {"Cr": 0.072, "V": 0.08, "S": 0.078}, "rms_displacement_along_one_axis_at_0_K_Å": {"Cr": 0.041, "V": 0.044, "S": 0.048}, "rms_displacement_by_axis_at_298_K_Å": {"Cr": {"a": 0.073, "b": 0.068, "c": 0.077}, "V": {"a": 0.089, "b": 0.075, "c": 0.08}, "S": {"a": 0.077, "b": 0.075, "c": 0.082}}}, "structure": {"cell": {"a": 6.064, "b": 3.474, "c": 8.559, "beta": 104.83}, "sites": [["Cr", "2e", 0.2362, 0.25, 0.4884], ["V", "2e", 0.3805, 0.25, 0.8586], ["S", "2e", 0.5352, 0.25, 0.3413], ["S", "2e", 0.7523, 0.25, 1.0028], ["S", "2e", 0.9859, 0.25, 0.6616]], "relaxed_in": "r²SCAN", "starting_structure": "a calculated one from the Alexandria database"}, "ground_state": {"method": "r²SCAN", "program": "dft", "energy_above_hull_meV_per_atom": 11, "magnetic_order": "antiferromagnetic"}, "notes_on_the_results": {"notes": ["The zone's boundary is listed only where a wave doubles the cell. The softest mode there has 51% of its kinetic energy on S and 40% on Cr, and moves the atoms mostly along a.", "The spectrum has no gap wider than 6 cm⁻¹.", "The forces are those of its calculated antiferromagnetic order at 0 K.", "The remaining notes are on the crystal's structure and ground state.", "Without a U, the gap in r²SCAN of a compound with moments on an open d shell can be several times too narrow."]}, "run_times": {"this_property": ["r²SCAN single point, 83 runs (spin-polarised): from 21 s (20 atoms, 144 k-points) to 95 s (40 atoms, 72 k-points) on 16 vCPUs, summing to 80 min.", "PBEsol+U single point, 4 runs (20 atoms, spin-polarised): from 10 s (18 k-points, light settings) to 17 s (32 k-points) on 4 vCPUs (AMD EPYC), summing to 48 s.", "PBEsol+U single point, 2 runs (20 atoms, spin-polarised): 12 s (128 k-points) and 14 s (108 k-points) on 16 vCPUs (AMD EPYC).", "PBEsol+U search for the lowest filling of the orbitals, 2 runs (20 atoms, 15 k-points, spin-polarised, light settings): 6 to 8 s each on 4 vCPUs (AMD EPYC).", "PBEsol+U relaxation (20 atoms, 60 k-points, spin-polarised, 6 steps): 17 s on 16 vCPUs (AMD EPYC).", "PBEsol+U single point with band energies, 2 runs (20 atoms, 108 k-points, spin-polarised): 19 s (bands at 29 k-points) and 29 s (bands at 119 k-points) on 16 vCPUs (AMD EPYC).", "PBEsol+U DFPT permittivity and Born charges with their ground state (20 atoms, 108 k-points, further k-points of its own for the field's response, spin-polarised): 2.3 min on 16 vCPUs (AMD EPYC).", "phonopy, phonon spectrum and thermal properties from given force constants (10 atoms): 3 s on 4 vCPUs (AMD EPYC).", "phonopy, phonon density of states from given force constants (10 atoms): 2 s on 4 vCPUs (AMD EPYC).", "phonopy, phonon dispersion from given force constants (10 atoms): 1 s on 4 vCPUs (AMD EPYC).", "Together these used 22 vCPU-hours."]}}